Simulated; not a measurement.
{"formula": "Cr5Rh6Cu", "space_group": "Immm", "property": "orbital make-up of the electronic states", "method": {"name": "r²SCAN, with Löwdin's projections of the states", "program": "our DFT code", "known_error": "In our tests on 61 crystals, our DFT code and VASP agreed within 0.05 eV on a centre and 1 point on a share nine times in ten, but another choice of orbitals often changes a share by 10 to 60% of itself, and typically moves a centre by 0.1 eV, or by 0.3 for an early metal's d and 0.7 for a metal's p."}, "notes": ["Our DFT code projects the states on free atoms' orbitals, made orthogonal by Löwdin's method, and our own script averages over energy, so counts and shares are approximate.", "A shell's centre is the mean energy of the middle 80% of its filled states, over all its element's atoms, and its marks are the means around their 10% and 90% points. Its count includes its share of the bonds, so a formally empty shell has one too.", "Energies are from the Fermi level, and states are counted down to −12 eV, or −17 for Cr 3d. A shell may have gaps between its marks, so its centre is a mean and needn't be a level. Weight in a distant band can pull a mark far out, and the centre too.", "Densities of states are of both spins, and are converged to about 5%, except beside narrow peaks and in dips. Those at the Fermi level are averaged over about 0.1 eV, so beside a steep edge they take in its tail.", "The rest of the states lies in shells that aren't named, such as most elements' outer s, or in no orbital, as between the atoms. Most metals' empty p shells aren't projected on, so their neighbours' counts and shares take in part of that weight.", "The remaining notes are on the crystal's structure and ground state.", "r²SCAN puts the magnetic metals Cr, Fe and Co too low in energy beside many of their compounds, so one that has been made can seem unstable, most of all where that element is among its competing phases.", "r²SCAN can give a metal moments that are too large, or that the real one lacks, and can choose the wrong order.", "r²SCAN's large moments on Cr made several metals' volumes over 5% too large in our tests."], "values": {"filled_shells": {"Cr 3d": {"electrons_per_atom": 4.9, "centre_eV": -2.01, "lower_mark_eV": -4.4, "upper_mark_eV": -0.5}, "Rh 4d": {"electrons_per_atom": 8.3, "centre_eV": -2.82, "lower_mark_eV": -4.7, "upper_mark_eV": -0.8}, "Cu 3d": {"electrons_per_atom": 9.7, "centre_eV": -2.99, "lower_mark_eV": -4.5, "upper_mark_eV": -1.5}}, "states_at_the_fermi_level_per_eV_per_atom": 0.85, "mean_states_per_eV_per_atom_in_ranges_from_the_fermi_level": {"−1.5 to 0 eV": 1.41, "−0.3 to 0 eV": 0.86, "0 to 0.3 eV": 0.85, "0 to 1.5 eV": 0.65}, "shares_at_the_fermi_level_percent": {"Rh 4d": 40, "Cr 3d": 40, "Cu 3d": 2, "the rest": 19}, "states_at_the_fermi_level_per_eV_per_atom_of_its_element": {"Cr 3d": 0.81, "Rh 4d": 0.68, "Cu 3d": 0.24}}, "structure": {"cell": {"a": 3.85, "b": 7.245, "c": 11.546}, "sites": [["Cr", "2a", 0, 0, 0], ["Cr", "4i", 0, 0, 0.3312], ["Cr", "4j", 0.5, 0, 0.1637], ["Rh", "4h", 0, 0.2448, 0.5], ["Rh", "8l", 0, 0.2528, 0.1657], ["Cu", "2d", 0.5, 0, 0.5]], "relaxed_in": "r²SCAN", "starting_structure": "a calculated one from the Alexandria database"}, "ground_state": {"method": "r²SCAN", "program": "our DFT code", "energy_above_hull_meV_per_atom": 25, "magnetic_order": "antiferromagnetic"}, "notes_on_the_results": {"notes": ["Within 1.5 eV of the Fermi level the density of states, per eV and atom and averaged over about 0.1 eV, is highest (1.81) at −0.75 eV. Within 1.5 eV of the Fermi level it is lowest (0.12) at the upper end of that range."]}, "run_times": {"this_property": ["Our DFT code, r²SCAN single point with density of states (24 atoms, 135 k-points, 918-point k-mesh for the density of states, spin-polarised): 87 s on 16 vCPUs (AMD EPYC)."]}}